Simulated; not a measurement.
{"material": "amorphous Ge₂₉As₂₂Te₄₉", "nominal_atomic_percent": {"As": 22.0, "Ge": 29.0, "Te": 49.0}, "how_its_cells_were_made": "A learned potential (a NEP) cooled 6 melts of about 100 atoms (starting temperature 1200 K) at 0.7 K/ps, under 0.3 GPa, and another, PET-MAD, annealed them. VASP, in r²SCAN+rVV10 without spin, then relaxed each glass's atoms and volume at 0 K. The melts were cooled under a load, which was chosen to bring six trial glasses near their measured densities. So fast a quench leaves more disorder than a real glass has, and the composition may really crystallise or unmix.", "cell": "Number 5 of 6. One cell's values scatter about the glass's.", "atoms_in_the_cell": {"As": 22, "Ge": 29, "Te": 49}, "structure": {"method": "A learned potential's quench, last relaxed in r²SCAN+rVV10 by our DFT code.", "cubic_cell_side_angstrom": 14.557, "positions_angstrom": {"As": [[1.17, 6.66, 3.15], [11.27, 2.34, 0.4], [6.82, 2.88, 14.35], [0.18, 2.83, 2.26], [13.93, 4.34, 4.1], [6.37, 10.74, 14.32], [12.1, 3.15, 11.37], [13.77, 7.44, 1.83], [11.57, 4.25, 3.44], [0.8, 13.82, 4.14], [13.41, 3.6, 0.26], [10.34, 3.69, 13.07], [4.32, 7.58, 13.21], [12.73, 13.38, 0.66], [4.58, 11.39, 12.76], [2.63, 3.59, 0.26], [12.46, 8.3, 3.76], [2.28, 12.41, 1.03], [2.95, 9.65, 13.62], [3.12, 10.51, 4.81], [4.15, 13.38, 14.2], [2.4, 14.48, 2.38]], "Ge": [[7.82, 9.43, 10.41], [4.48, 13.75, 3.56], [11.4, 6.27, 4.8], [8.17, 5.97, 0.89], [5.36, 2.28, 5.63], [11.55, 12.76, 9.02], [2.46, 3.29, 8.12], [8.3, 11.13, 6.56], [13.68, 0.98, 3.58], [0.42, 11.67, 7.37], [7.72, 12.68, 13.43], [0.61, 10.7, 4.98], [11.34, 10.24, 8.92], [10.49, 2.65, 9.49], [11.5, 3.26, 7.27], [4.51, 7.07, 1.13], [0.87, 14.07, 8.9], [11.35, 11.4, 14.5], [0.9, 4.43, 11.7], [0.01, 11.32, 12.3], [0.37, 12.99, 14.13], [8.22, 4.55, 6.41], [12.35, 5.47, 1.47], [5.46, 9.81, 8.0], [9.5, 7.22, 8.02], [1.79, 0.08, 6.28], [11.51, 12.07, 4.35], [8.14, 12.4, 2.59], [3.06, 0.32, 12.55]], "Te": [[7.53, 12.15, 8.87], [12.21, 5.83, 7.29], [1.62, 5.9, 14.04], [13.73, 2.35, 5.94], [6.09, 1.25, 3.36], [13.77, 11.14, 2.8], [2.72, 6.02, 10.41], [0.64, 0.89, 13.26], [0.5, 2.21, 9.48], [5.79, 4.83, 5.61], [10.52, 7.01, 0.31], [9.56, 2.49, 5.62], [3.12, 13.61, 10.26], [13.84, 9.59, 8.72], [6.94, 8.56, 12.88], [5.58, 11.62, 2.44], [11.24, 0.15, 3.5], [9.87, 11.67, 12.38], [2.96, 9.15, 7.02], [3.94, 13.06, 6.05], [6.63, 7.49, 8.92], [12.97, 9.62, 13.46], [6.4, 13.89, 11.6], [1.85, 5.76, 7.82], [12.82, 13.23, 6.73], [6.91, 5.28, 13.26], [10.38, 8.32, 10.49], [1.63, 9.45, 11.34], [6.4, 9.75, 5.52], [2.72, 2.52, 5.54], [13.4, 13.28, 10.84], [8.61, 4.7, 9.11], [10.56, 9.73, 6.47], [4.06, 2.82, 12.65], [9.59, 14.51, 9.09], [4.37, 4.59, 1.95], [4.86, 3.33, 9.21], [9.81, 10.41, 1.94], [13.06, 5.57, 11.11], [5.88, 1.14, 7.92], [0.09, 8.05, 5.26], [11.77, 0.36, 13.35], [2.78, 8.64, 2.44], [6.77, 7.71, 2.26], [8.45, 1.88, 12.46], [8.86, 6.74, 5.08], [8.58, 13.26, 5.06], [8.41, 3.63, 1.92], [8.48, 14.29, 0.83]]}}, "density": {"method": "The volume that VASP's r²SCAN+rVV10 gave after the learned potential's quench.", "known_error": "It was about 4% under the measured density in 32 chalcogenide glasses and films.", "g_per_cm3": 5.39}, "thermal_conductivity": {"method": "Calculated by the harmonic theory of Allen and Feldman, in r²SCAN+rVV10 without spin, by our plane-wave PAW DFT code. That relaxed the cell's atoms again at its volume, to 0.003 eV/Å, and found its force constants by perturbation theory, at 300 eV and Γ. They were interpolated to 4×4×4 wavevectors. The long-ranged forces of the Born charges are left out in this cell, where the filled and empty levels at that k-point, which may be a defect's, lie within 0.5 eV, and the levels there are smeared by 0.05 eV. A mode's diffusivity sums its couplings to the others by the heat flux, and we gave that sum's delta function a Gaussian's standard deviation of 0.33 meV, which is four spacings of the lower half of the modes. The modes have Bose–Einstein statistics, and the structure is frozen at every temperature. Anharmonicity, the long free paths of sound waves, any electrons' heat and a film's interfaces are left out.", "known_error": "It usually reads low, and it failed its check on changes. For about 35 chalcogenide glasses and films at room temperature, it gave a median of about 0.75 of the measured value, and 0.6 to 1.15 for eight in ten. Most bulk selenides read about 0.7, as did Ge₂Sb₂Te₅, the best-measured film, while one laboratory's films and two Te-rich glasses mostly read high. It followed the changes among bulk Ge–Ga–Se glasses, but among like tellurides it did worse than assuming none. Other temperatures are unchecked, and many such glasses soften or crystallise below 600 K.", "cautions": ["Some of these results are doubtful; see the notes after them."], "at_300_k_w_per_m_k": 0.153, "along_x_y_and_z_at_300_k_w_per_m_k": [0.17, 0.148, 0.14], "by_temperature_w_per_m_k": {"100 K": 0.142, "150 K": 0.148, "200 K": 0.151, "250 K": 0.152, "300 K": 0.153, "400 K": 0.153, "500 K": 0.154, "600 K": 0.154}, "notes_on_the_results": {"cautions": ["In this cell, some interpolated modes away from Γ are imaginary, and are left out."]}}, "run_times": ["r²SCAN+rVV10 relaxation, perturbation theory and Allen–Feldman sums in our DFT code (100 atoms): 934 s on 16 vCPUs (AMD EPYC)."]}